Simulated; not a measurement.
{"formula": "Ca2ScRh5Ge2", "space_group": "P4/mbm", "property": "plasma frequency and Fermi velocity", "method": {"name": "r²SCAN", "program": "The DFT code and BoltzTraP2 26.3.1", "known_error": "In our tests on 28 metals, its plasma frequencies missed the measured ones by 13% in the median and were mostly too high, most of all in the magnets Fe and FeSn, at 1.7 and 2.6 times the measured."}, "notes": ["BoltzTraP2 interpolated the bands from 180 irreducible k-points. The sums over the Fermi surface are at 300 K, without spin–orbit coupling. The plasma frequency is Drude's, unscreened. All electrons are taken to have one mean free path λ, which isn't calculated. Correlations that make electrons heavier are left out."], "values": {"plasma_frequency_eV": 3.5, "rms_fermi_velocity_1e5_m_per_s": 4.95, "resistivity_times_mean_free_path_1e-16_ohm_m2": 21.0, "lowest_plasma_frequency_eV": 2.62, "highest_plasma_frequency_eV": 4.8, "resistivity_times_mean_free_path_along_best_axis_1e-16_ohm_m2": 11.4, "resistivity_times_mean_free_path_along_worst_axis_1e-16_ohm_m2": 36.6}, "structure": {"cell": {"a": 10.059, "c": 3.396}, "sites": [["Ca", "4g", 0.1726, 0.6726, 0], ["Sc", "2a", 0, 0, 0], ["Rh", "2c", 0, 0.5, 0.5], ["Rh", "8j", 0.068, 0.21, 0.5], ["Ge", "4g", 0.374, 0.874, 0]], "relaxed_in": "r²SCAN", "starting_structure": "a calculated one from the Alexandria database"}, "ground_state": {"method": "r²SCAN", "program": "dft", "energy_above_hull_meV_per_atom": 73, "magnetic_order": "none"}, "notes_on_the_results": {"notes": ["The plasma frequency is 2.62 eV in the ab plane and 4.80 along c, with a root mean square of 3.50. On their own k-mesh, these sums have 0.33 states per eV and atom at the Fermi level.", "The resistivity times λ is 36.6 × 10⁻¹⁶ Ω m² in the ab plane and 11.4 along c, with a harmonic mean of 21.0."]}, "run_times": {"this_property": ["r²SCAN single point with band energies, 5 runs (20 atoms, 126 k-points): from 11 s (bands at 78 k-points) to 95 s (bands at 320 k-points) on 16 vCPUs, summing to 3.1 min.", "BoltzTraP2, band interpolation and Boltzmann transport, 3 runs (20 atoms): from 5 s (12 bands, 36 irreducible k-points) to 6 s (12 bands, 78 irreducible k-points) on 4 vCPUs (Intel Xeon), summing to 16 s.", "Together these used 50 vCPU-minutes."]}}